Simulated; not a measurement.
{"formula": "Sc2TeO6", "space_group": "P4_2/mnm", "property": "point defect", "of": {"defect": "Mn on Sc's site"}, "method": {"name": "HSE06 supercell at one k-point, with the atoms held where r²SCAN left them after a search in PBEsol, and corrected for its size", "program": "VASP 6.6.1, with our DFT code for the band gap and the permittivities, and pydefect 0.10.1 for the correction", "known_error": "Twelve levels of V to Ni in five semiconductors, none an oxide or halide, lay 0.2 eV too near the valence band on average and up to 0.75."}, "notes": ["Charges from +4 to −4 were calculated, in a supercell of 72 atoms whose images lie 9.5 Å apart. There, at one mean-value k-point, away from Γ, VASP relaxed 53 defect structures with PBEsol, and then, with r²SCAN, the best at each charge that the defect held. A relaxation stops, often at its first step in the second functional, once it is predicted to gain under 4 meV more in the first or 8 meV in the second, and that gain is counted. One that runs out of steps may have up to 50 meV left. The size correction (after Kumagai and Oba) uses a static permittivity of 14.7 to 15.6 by axis.", "VASP then ran HSE06 on seven of the defect's structures and on the perfect cell, with the atoms held. Those are the states that were stable in r²SCAN or might become so, with any other spin that lay lowest in PBEsol but that neither of the two could hold, and the hybrid hasn't tested any other charge. The valence-band top is the perfect cell's highest level, moved by r²SCAN's step from its k-point to the true top, and the gap of 4.3 eV is HSE06's by our DFT code. These values leave out spin–orbit coupling, which hardly changes the ground state's gap.", "Only the nearest neighbours are listed, so longer bonds may be left out.", "The remaining notes are on the crystal's structure and ground state.", "The gap in r²SCAN is typically 20 to 30% too narrow, by our tests."], "caution": "Some of these results are doubtful; see the notes after them.", "values": {"host_band_gap_eV": 4.35, "stable_charges": [1, 0, -1, -4], "transition_levels": [{"charges": "+1/0", "above_valence_band_eV": 1.24, "below_conduction_band_eV": 3.11}, {"charges": "0/-1", "above_valence_band_eV": 2.2, "below_conduction_band_eV": 2.15}, {"charges": "-1/-4", "above_valence_band_eV": 3.85, "below_conduction_band_eV": 0.5}]}, "structure": {"cell": {"a": 4.739, "c": 9.46}, "sites": [["Sc", "4e", 0, 0, 0.3351], ["Te", "2a", 0, 0, 0], ["O", "4f", 0.2889, 0.2889, 0], ["O", "8j", 0.3117, 0.3117, 0.3463]], "relaxed_in": "r²SCAN", "starting_structure": "a calculated one from the Alexandria database"}, "ground_state": {"method": "r²SCAN", "program": "our DFT code", "energy_above_hull_meV_per_atom": 11, "magnetic_order": "none"}, "notes_on_the_results": {"notes": ["As the Fermi level rises through the gap, the defect's charge goes from +1 to 0, then −1, then −4. (+1/0) lies 1.24 eV above the valence-band top and 3.11 eV below the conduction-band bottom. (0/−1) lies 2.20 eV above the valence-band top and 2.15 eV below the conduction-band bottom. (−1/−4) lies 3.85 eV above the valence-band top and 0.50 eV below the conduction-band bottom. It takes more than one electron at once (negative U), and there the charge −2 lies 0.67 eV higher and −3 lies 0.63 eV higher.", "Counting from the valence-band top, the study from r²SCAN's energies, in the same gap, has (+1/0) at 1.87 eV; (0/−1) at 2.51 eV; (−1/−4) at 3.77 eV.", "At a charge of +1, with three unpaired electrons and 94% of the atoms' spin on one Mn, it has 6 O at 1.94 to 1.97 Å, where Sc had 6 O at 2.09 to 2.13 Å. At a charge of 0, with four unpaired electrons and 94% of the atoms' spin on one Mn, it has 6 O at 1.96 to 2.11 Å, where Sc had 6 O at 2.09 to 2.13 Å. At a charge of −1, with five unpaired electrons and 95% of the atoms' spin on one Mn, it has 6 O at 2.09 to 2.17 Å, where Sc had 6 O at 2.09 to 2.13 Å. At a charge of −4, with four unpaired electrons and 95% of the atoms' spin on one Mn, it has 6 O at 1.85 to 2.11 Å, where Sc had 6 O at 2.09 to 2.13 Å.", "In HSE06 some of the charge is in a band at a charge of +2, so that state is left out.", "At a charge of −2 and −4 at least one starting structure didn't settle, or rearranged the whole cell, and is left out. Where Mn has a partly filled d or f shell, its levels are less sure, since its structures and spins come from semilocal functionals, and a hybrid too can misplace such a shell.", "In the study in r²SCAN, the last electron at a charge of −4 is bound hardly more deeply, if at all, than one that traps itself in the perfect crystal, which gains 0.73 eV with its self-interaction avoided. So it may belong or pass to the host, and that charge may not be stable. HSE06 often makes so wide a gap too narrow, by a few tenths of an eV or, in the widest, by over 2 eV, so levels may lie further from one edge or both than is given, and one just inside the true gap may be missed.", "The remaining notes are on the crystal's structure and ground state.", "The crystal lies 11 meV per atom above another structure of this formula, one from the Materials Project in space group P321."]}, "run_times": {"this_property": ["Our DFT code, r²SCAN single point (18 atoms, 75 k-points): 12 s on 4 vCPUs (Intel Xeon).", "Our DFT code, HSE06 single point with band energies (18 atoms, 32 k-points, bands at 1 k-point): 21 s on 16 vCPUs (AMD EPYC).", "Our DFT code, r²SCAN single point with band energies (18 atoms, 108 k-points, bands at 4 k-points): 21 s on 4 vCPUs (Intel Xeon).", "Our DFT code, r²SCAN DFPT Γ-point phonons, permittivity and Born charges with their ground state (18 atoms, 75 k-points, further k-points of its own for the field's response): 21 s on 16 vCPUs (AMD EPYC).", "pydefect, finite-size charge corrections, 57 runs: 2 to 3 s each on 4 vCPUs, summing to 2.1 min.", "Its runs, timed or not, include those on the perfect crystal, and the semilocal search for the defect's structures."]}}